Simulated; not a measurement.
{"formula": "Cd(NH2)I", "space_group": "Pmma", "property": "one free layer's structure and bands, and the energy to peel it off the crystal", "method": {"name": "r²SCAN+rVV10, with HSE06 for the gap that is marked so", "program": "dft", "known_error": "In our tests its exfoliation energies lay within the wide scatter of measurements for three crystals and 35% under the one measurement for a fourth, the gaps of 11 monolayers were on average a fifth narrower than tunnelling spectra give on a substrate (which itself narrows them), and the ionisation energies of three dichalcogenides were within 0.15 eV of the usual values on a substrate, so that with the narrow gaps their affinities came out 0.4 to 0.6 eV too large, while wide-gap BN's ionisation energy was 1.5 eV too small. Those tests were all without HSE06."}, "notes": ["The layer's other figures leave out spin–orbit coupling.", "The shortest contact between the crystal's layers is H–I.", "The layer was relaxed with about 14 Å of vacuum between its images, keeping its symmetry, and wasn't tested for distortions or unstable vibrations. Its cell is converged to about 0.3% by its stress, with any steps made between relaxations in fixed cells.", "The space group and the ground state are the bulk crystal's, as are the sizes of the errors in the later notes, though their warnings about the method hold for the layer too.", "The remaining notes are on the crystal's structure and ground state.", "The gap in r²SCAN+rVV10 is typically 20 to 30% too narrow, by our tests."], "caution": "Some of these results are doubtful; see the notes after them.", "structure": {"free_layer": {"layer_group_in_its_standard_setting": "pmma", "cell": {"a": 4.395, "b": 6.771, "gamma": 90.0}, "columns": ["element", "x", "y", "height_Å"], "atoms": [["Cd", 0.0, 0.0, 0.0], ["Cd", 0.0, 0.5, 0.0], ["N", 0.0, 0.75, -1.333], ["N", 0.0, 0.25, 1.333], ["H", 0.1842, 0.75, -1.947], ["H", 0.8158, 0.75, -1.947], ["H", 0.1842, 0.25, 1.947], ["H", 0.8158, 0.25, 1.947], ["I", 0.5, 0.25, -1.608], ["I", 0.5, 0.75, 1.608]], "relaxed_in": "r²SCAN+rVV10"}, "bulk_crystal": {"cell": {"a": 6.828, "b": 4.448, "c": 6.067}, "sites": [["Cd", "2a", 0, 0, 0], ["N", "2e", 0.25, 0, 0.2134], ["H", "4k", 0.25, 0.1815, 0.316], ["I", "2f", 0.25, 0.5, 0.7367]], "relaxed_in": "r²SCAN+rVV10", "starting_structure": "a calculated one, made by putting other elements into a structure from the Materials Project or the Crystallography Open Database and relaxing it with the learned potential PET-OMat"}}, "values": {"exfoliation_energy_meV_per_Å2": 17.4, "exfoliation_energy_meV_per_atom": 53, "layer_band_gap_eV": 3.15, "layer_gap_is_direct": true, "layer_valence_top_at": "Γ", "layer_conduction_bottom_at": "Γ", "layer_band_gap_hse06_eV": 3.75, "layer_band_gap_with_spin_orbit_eV": 3.03, "layer_ionisation_energy_eV": 5.81, "layer_electron_affinity_eV": 2.66, "layer_magnetic_order": "none", "layer_thickness_between_outermost_nuclei_Å": 3.89, "layer_strain_when_freed_percent": {"least": -1.2, "greatest": -0.8}, "layer_spacing_in_the_crystal_Å": 6.07, "shortest_contact_between_layers_Å": 2.92}, "ground_state": {"method": "r²SCAN+rVV10", "program": "dft", "energy_above_hull_meV_per_atom": 11, "magnetic_order": "none"}, "notes_on_the_results": {"notes": ["Where the edges lie is less sure than the gap, since other valleys may come close.", "In HSE06, by the DFT code, at the same positions and without spin–orbit coupling, the layer's gap is 3.75 eV, direct or nearly so. The crystal's gap in HSE06 is 3.43 eV.", "In the DFT code's r²SCAN+rVV10, the layer's gap is 3.03 eV with spin–orbit coupling and 3.15 eV without."]}, "run_times": {"this_property": ["r²SCAN+rVV10 single point, 12 runs (10 atoms): from 7 s to 16 s (both of those: 100 k-points) on 4 vCPUs, summing to 2.4 min.", "r²SCAN+rVV10 relaxation in a fixed cell, 4 runs (10 atoms, 20 k-points, cell with vacuum): from 18 s (4 steps) to 25 s (6 steps) on 4 vCPUs (Intel Xeon), summing to 88 s.", "r²SCAN+rVV10 relaxation in a fixed cell, 2 runs (10 atoms, 100 k-points, 5 steps): 10 s each on 16 vCPUs (AMD EPYC).", "r²SCAN+rVV10 single point with band energies, 2 runs (10 atoms, bands at 42 k-points, cell with vacuum): 8 s (16 k-points) and 9 s (24 k-points) on 16 vCPUs (AMD EPYC).", "r²SCAN+rVV10 single point with band energies, 2 runs (10 atoms, cell with vacuum): 15 s (16 k-points, bands at 4 k-points) and 18 s (24 k-points, bands at 9 k-points) on 4 vCPUs (Intel Xeon).", "HSE06 single point with band energies, 2 runs (10 atoms, bands at 1 k-point): 13 s (54 k-points) and 14 s (18 k-points) on 16 vCPUs (AMD EPYC).", "r²SCAN+rVV10+SOC single point with band energies, 2 runs (10 atoms, 18 k-points): 8 s (bands at 12 k-points) and 14 s (with a search for the band edges over many further k-points) on 16 vCPUs (AMD EPYC).", "Together these used 41 vCPU-minutes."]}}